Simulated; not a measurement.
{"formula": "Co2ZrAl", "space_group": "Fm-3m", "property": "vacancy", "of": {"defect": "Co vacancy", "charge": 0}, "method": {"name": "r²SCAN supercell, relaxed in a fixed cell", "program": "dft", "known_error": "In 25 pure metals the vacancy's energy was 0.3 eV from the measured one on average and up to 1.1 eV off; no alloy or metallic compound was checked, and of magnetic compounds only two oxides, whose O vacancies were 0.3 and 0.9 eV too high."}, "notes": ["It is in an antiferromagnetic supercell of 64 atoms that repeats every 10.5 Å.", "In the compound the chemical potential of Co is at most its element's, and wherever it is lower, the vacancy costs less by as much.", "The remaining notes are on the crystal's structure and ground state.", "r²SCAN can give a metal moments that are too large, or that the real one lacks, and can choose the wrong order."], "caution": "The crystal's structure or ground state is in some doubt; see the notes after the results.", "structure": {"cell": {"a": 6.08}, "sites": [["Co", "8c", 0.25, 0.25, 0.25], ["Zr", "4a", 0, 0, 0], ["Al", "4b", 0.5, 0.5, 0.5]], "relaxed_in": "r²SCAN", "starting_structure": "a calculated one from the Materials Project"}, "values": {"formation_energy_with_its_atom_put_in_its_element_eV": 0.9, "the_same_with_no_atom_moved_eV": 1.33, "element_as": "ferromagnetic fcc Co (space group Fm-3m, lower in r²SCAN than its usual form)", "change_of_net_moment_muB": 1.9}, "ground_state": {"method": "r²SCAN", "program": "dft", "energy_above_hull_meV_per_atom": 0, "magnetic_order": "antiferromagnetic"}, "notes_on_the_results": {"notes": ["Relaxing moves the nearest atoms: 4 Zr by 0.17 Å inwards; 4 Al by 0.08 Å outwards; 6 Co by 0.04 Å outwards.", "A learned potential (PET-OMat) gave DFT its first guess, and found no other low minimum by pushing the atoms around this vacancy.", "The remaining notes are on the crystal's structure and ground state.", "In its magnetic order, a distortion strains the crystal by up to 2.1%, which is averaged out in the structure that is given."]}, "run_times": {"this_property": ["The learned potential PET-OMat, relaxations of a supercell with a vacancy (63 atoms, 1 defect position): 35 s on 16 vCPUs (AMD EPYC).", "r²SCAN relaxation in a fixed cell, 2 runs (3×3×3 k-mesh, spin-polarised, 4 steps): 1.7 min (63 atoms) and 1.8 min (64 atoms) on 16 vCPUs (AMD EPYC).", "r²SCAN single point (8 atoms, 1,536 k-points, spin-polarised): 13 s on 16 vCPUs (Intel Xeon).", "r²SCAN single point (8 atoms, 216 k-points, spin-polarised): 9 s on 4 vCPUs (Intel Xeon 6975P-C).", "r²SCAN single point (63 atoms, 3×3×3 k-mesh, spin-polarised): 4 s on one H100 GPU.", "r²SCAN single point (63 atoms, 192 k-points, spin-polarised): 3.4 min on 16 vCPUs (AMD EPYC).", "Together these used 2.1 vCPU-hours and 4 s of an H100.", "Its runs, timed or not, include those on the perfect crystal, but not any shared ones behind its element's energy."]}}